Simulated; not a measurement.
{"formula": "K2AgAs3Se6", "space_group": "P2_1/c", "property": "point defect", "of": {"defect": "As on Ag's site"}, "method": {"name": "r²SCAN+rVV10 supercell at one k-point, searched from several starting structures in PBEsol, corrected for its size, and set against HSE06's band edges", "program": "VASP 6.6.1, with our DFT code for the band edges and the permittivity, and pydefect 0.10.1 for the correction"}, "notes": ["Charges from +4 to 0 were calculated, in a supercell of 96 atoms whose images lie 14.7 Å apart. There, at one mean-value k-point, away from Γ, VASP relaxed 18 defect structures with PBEsol, and then, with r²SCAN+rVV10, the best at each charge that the defect held. A relaxation stops, often at its first step in the second functional, once it is predicted to gain under 4 meV more in the first or 8 meV in the second, and that gain is counted. One that runs out of steps may have up to 50 meV left. The size correction (after Kumagai and Oba) uses a static permittivity of 8.9 to 11.8 by axis.", "Only the nearest neighbours are listed, so longer bonds may be left out.", "The remaining notes are on the crystal's structure and ground state.", "r²SCAN+rVV10 puts Cu's and Ag's filled d levels too high, so such a compound's gap is typically 0.6 to 1.1 eV too narrow, and can close."], "caution": "Some of these results are doubtful; see the notes after them.", "values": {"host_band_gap_eV": 2.14, "stable_charges": [2, 0], "further_charges_may_be_stable": true, "transition_levels": [{"charges": "+2/0", "above_valence_band_eV": 0.66, "below_conduction_band_eV": 1.48}], "formation_energy_with_fermi_level_at_valence_band_top_eV": {"+2": -0.21, "+1": 0.48, "0": 1.11}, "formation_energy_with_fermi_level_in_mid_gap_eV": 1.11, "growth_for_these_energies": {"favours_the_defect": "most", "chemical_potentials_from_elements_at_0_K_eV": {"As": 0.0, "Ag": -0.24}, "in_equilibrium_with": ["elemental As", "solid KAsSe₂ from the Materials Project", "solid As₂Se₃ from the Materials Project"]}, "opposite_growth": {"chemical_potentials_from_elements_at_0_K_eV": {"As": -0.35, "Ag": -0.16}, "in_equilibrium_with": ["solid AgSe₂ (structure by analogy)", "solid Ag₂Se from the Materials Project", "solid K₅Ag₂As₃Se₉ from the Materials Project"], "adds_to_formation_energy_eV": 0.44}, "capture_of_a_carrier": {"charge_before": 2, "captures": "electron", "zero_phonon_line_eV": 1.45, "relaxation_energy_eV": 0.59, "mean_phonon_energy_meV": 12, "huang_rhys_factor": 50.6, "classical_barrier_to_nonradiative_capture_eV": 0.32, "emission_peak_if_radiative_eV": 0.87, "emission_width_at_300_K_eV": 0.41}}, "structure": {"cell": {"a": 12.598, "b": 7.504, "c": 17.93, "beta": 127.96}, "sites": [["K", "4e", 0.0846, 0.1175, 0.2399], ["K", "4e", 0.2813, 0.6331, 0.6133], ["Ag", "4e", 0.0266, 0.0097, 0.4269], ["As", "4e", 0.2816, 0.0919, 0.6575], ["As", "4e", 0.3341, 0.558, 0.3699], ["As", "4e", 0.3863, 0.169, 0.5066], ["Se", "4e", 0.0889, 0.2234, 0.056], ["Se", "4e", 0.1527, 0.6924, 0.229], ["Se", "4e", 0.2158, 0.0943, 0.9196], ["Se", "4e", 0.2522, 0.5844, 0.959], ["Se", "4e", 0.3839, 0.2098, 0.8142], ["Se", "4e", 0.4582, 0.2426, 0.6644]], "relaxed_in": "r²SCAN+rVV10", "starting_structure": "a measured one from the Crystallography Open Database"}, "ground_state": {"method": "r²SCAN+rVV10", "program": "our DFT code", "energy_above_hull_meV_per_atom": 0, "magnetic_order": "none"}, "notes_on_the_results": {"notes": ["Aligned by the mean electrostatic potential, HSE06's valence-band top lies 0.30 eV below r²SCAN+rVV10's, and its conduction-band bottom 0.27 eV above r²SCAN+rVV10's, whose gap is 1.57 eV with the supercell's settings. Unless it is said below, a deep level stays put while those edges move, so its depth changes by that edge's shift.", "The level (+2/0) takes more than one electron at once, but there the charge +1 lies 0.03 eV higher, so near that a negative U isn't shown.", "At a charge of +2, it has 4 Se at 2.44 to 2.68 Å, where Ag had 4 Se at 2.63 to 2.78 Å and 1 Ag at 3.08 Å (of which 1 Ag is now 3.56 Å away), and lies 0.6 Å off the site, and one Se atom has moved 0.8 Å towards the defect's site. At a charge of 0, it has 3 Se at 2.43 to 2.95 Å and 1 As at 2.64 Å, where Ag had 4 Se at 2.63 to 2.78 Å and 1 Ag at 3.08 Å (of which 1 Ag is now 3.42 Å away and 1 Se is now 3.02 Å away), and lies 0.7 Å off the site.", "At a charge of +2 the defect can capture an electron from the conduction-band bottom, which frees 1.45 eV. The atoms then move, by 13.7 amu^½ Å in mass-weighted distance, and give 0.59 eV to phonons, so the emission peaks at 0.87 eV. Of that relaxation, 0.08 eV is the correction for the cell's size, mostly for the ions' polarisation beyond it. The motion and its forces are only those within the cell. By the forces that set off that motion, the phonons' mean energy is 12 meV, and so the Huang–Rhys factor is 51. That makes the band 0.19 eV wide at half its height in the cold, and 0.41 eV at 300 K. The two states' parabolas cross 0.32 eV up, which is the classical barrier to capture without light. Any error in HSE06's gap passes into these energies. This capture is at the level (+2/+1), 0.68 eV above the valence-band top and 1.45 eV below the conduction-band bottom. That isn't among the levels above, since the state at a charge of +1 misses being stable by 0.03 eV where it comes nearest. In that state, with one unpaired electron and 46% of the atoms' spin on one As and one Se, it has 3 Se at 2.43 to 2.76 Å and 1 As at 2.88 Å, where Ag had 4 Se at 2.63 to 2.78 Å and 1 Ag at 3.08 Å (of which 1 Ag is now 3.49 Å away and 1 Se is now 3.05 Å away), and lies 0.5 Å off the site. Stiff modes rule the phonons' mean energy, so the Huang–Rhys factor is a lower bound. In our tests in GaN, this method's emission peaks were 0.15 to 0.9 eV too low.", "No run was made at a negative charge, since the search stops where PBEsol shows no level of the defect's own for more electrons, so such a state isn't ruled out.", "With the Fermi level less than 0.10 eV above the valence-band top its energy is below zero, so it would form until it had pushed the Fermi level back."], "on_the_method": {"known_error": "This sort of defect wasn't checked systematically, but donors' levels deeper than 0.1 eV were 0.4 eV from measured ones on average, and anion vacancies' 0.6 eV; formation energies were 0.5 eV off for Schottky and Frenkel pairs, nearly all in halides, and a like calculation of neutral oxygen vacancies was 0.8 eV off."}}, "run_times": {"this_property": ["Our DFT code, r²SCAN single point, 2 runs (48 atoms): 25 s (12 k-points) and 40 s (32 k-points) on 16 vCPUs (Intel Xeon).", "Our DFT code, r²SCAN single point with band energies, 4 runs (48 atoms): from 31 s (18 k-points, bands at 4 k-points) to 2.2 min (12 k-points, bands at 55 k-points) on 16 vCPUs, summing to 5.6 min.", "Our DFT code, HSE06 single point with band energies (48 atoms, 4 k-points, bands at 3 k-points): 1.8 h on 32 vCPUs (Intel Xeon).", "Our DFT code, r²SCAN DFPT Γ-point phonons, permittivity and Born charges with their ground state (48 atoms, 12 k-points, further k-points of its own for the field's response): 22 min on 16 vCPUs (Intel Xeon).", "pydefect, finite-size charge corrections, 17 runs: 2 to 3 s each on 4 vCPUs (AMD EPYC), summing to 49 s.", "Its runs, timed or not, include those on the perfect crystal, and any on an element, but not those behind its hull of competing phases."]}}